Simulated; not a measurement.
{"formula": "CsAlH5As3O12", "space_group": "Cc", "property": "relaxed structure and formation energy", "method": {"name": "r²SCAN", "program": "dft", "known_error": "On oxides and halides in our tests, it missed measured formation enthalpies by 0.07 eV per atom and volumes by 1% on average. Its competing phases and elements may have used one too. Put on one zero, their energies agreed within 0.13 meV per atom in nine of ten, but about one magnetic run in fifty ended in another state."}, "notes": ["The hull is built from a list of measured and predicted phases of these elements, in the same method. Most of those were relaxed by a learned potential and then loosely by DFT, which in a few left the potential's cell as it was.", "The formation energy leaves out zero-point energy, which matters with so much hydrogen.", "A label such as H1 counts that element's sites, in the structure's order.", "Our list of phases has no other structure of this formula, so none was compared.", "The gap in r²SCAN is typically 20 to 30% too narrow, by our tests."], "structure": {"cell": {"a": 4.633, "b": 14.842, "c": 15.076, "beta": 93.42}, "sites": [["Cs", "4a", -0.006, 0.019, -0.007], ["Al", "4a", 0.0327, 0.1392, 0.2525], ["H", "4a", 0.1899, 0.3546, 0.2969], ["H", "4a", 0.2024, 0.337, 0.0961], ["H", "4a", 0.1877, 0.0962, 0.6685], ["H", "4a", 0.3137, 0.2162, 0.5022], ["H", "4a", 0.3775, 0.1961, 0.949], ["As", "4a", 0.0119, 0.2806, 0.6315], ["As", "4a", 0.0259, 0.4932, 0.2434], ["As", "4a", 0.0648, 0.2938, 0.8801], ["O", "4a", 0.1199, 0.2961, 0.5285], ["O", "4a", 0.1748, 0.4167, 0.3188], ["O", "4a", 0.2137, 0.1899, 0.902], ["O", "4a", 0.2479, 0.1457, 0.1499], ["O", "4a", 0.2777, 0.2284, 0.3111], ["O", "4a", 0.2809, 0.0471, 0.3004], ["O", "4a", 0.2854, 0.2691, 0.7082], ["O", "4a", 0.2875, 0.4508, 0.6957], ["O", "4a", 0.3157, 0.3692, 0.8559], ["O", "4a", 0.375, 0.3298, 0.1358], ["O", "4a", 0.3651, 0.0648, 0.6543], ["O", "4a", 0.4518, 0.168, 0.4811]], "relaxed_in": "r²SCAN", "before_relaxation": {"source": "a measured one from the Crystallography Open Database", "space_group": "Cc", "cell": {"a": 4.634, "b": 14.672, "c": 15.153, "beta": 93.11}, "sites": [["Cs", "4a", 0, 0.0095, 0], ["Al", "4a", 0.0307, 0.1409, 0.2538], ["H", "4a", 0.2014, 0.37, 0.3049], ["H", "4a", 0.2141, 0.3283, 0.1008], ["H", "4a", 0.2319, 0.0985, 0.6846], ["H", "4a", 0.3183, 0.2076, 0.4961], ["H", "4a", 0.3493, 0.191, 0.9346], ["As", "4a", 0.0078, 0.2824, 0.6306], ["As", "4a", 0.0279, 0.4938, 0.2505], ["As", "4a", 0.0553, 0.2903, 0.8802], ["O", "4a", 0.1169, 0.3026, 0.5282], ["O", "4a", 0.1825, 0.4204, 0.3274], ["O", "4a", 0.2043, 0.1854, 0.9015], ["O", "4a", 0.2502, 0.1426, 0.1521], ["O", "4a", 0.2756, 0.2328, 0.3092], ["O", "4a", 0.2813, 0.0497, 0.3043], ["O", "4a", 0.2862, 0.2672, 0.7045], ["O", "4a", 0.2871, 0.4507, 0.6997], ["O", "4a", 0.3114, 0.3647, 0.8559], ["O", "4a", 0.3697, 0.3275, 0.1293], ["O", "4a", 0.3706, 0.0709, 0.6664], ["O", "4a", 0.4341, 0.171, 0.4774]]}}, "values": {"formation_energy_eV_per_atom": -1.565, "energy_above_hull_meV_per_atom": 0, "cohesive_energy_eV_per_atom": 4.23, "band_gap_eV": 4.52, "gap_is_direct": true, "least_direct_gap_eV": 4.52, "density_g_per_cm3": 3.73, "volume_Å3_per_atom": 11.76, "magnetic_order": "none", "dimensions_of_bonding": 3, "is_polar": true, "nearest_neighbours_Å": {"H–O": 0.98, "As–O": 1.67, "Al–O": 1.88, "Cs–O": 3.08}, "neighbours": {"Cs": "11 O at 3.08 to 3.74 Å [2 more O at 4.01 to 4.10 Å]", "Al": "6 O at 1.88 to 1.92 Å [AlO₆ octahedron]", "H1 and H3": "1 O at 0.98 Å, facing 1 O at 1.86 to 1.93 Å (O–H···O 151 to 153°)", "H2": "1 O at 0.98 Å, facing 1 O at 2.03 Å (O–H···O 158°)", "H4 and H5": "1 O at 1.01 to 1.02 Å, facing 1 O at 1.55 to 1.60 Å (O–H···O 174 to 176°)", "As1, As2 and As3": "4 O at 1.67 to 1.76 Å [AsO₄ tetrahedron, angles 98 to 122°]", "O1": "2 H at 1.55 and 1.60 Å (bonded to other atoms), 1 As at 1.68 Å and 1 Cs at 3.31 Å", "O2, O3 and O11": "1 H at 0.98 to 1.01 Å, 1 As at 1.71 to 1.73 Å and 1 Cs at 3.08 to 3.15 Å", "O4, O6, O8 and O9": "1 As at 1.67 to 1.68 Å, 1 Al at 1.89 to 1.92 Å (As–O–Al 123 to 126°) and 1 Cs at 3.11 to 3.41 Å", "O5 and O7": "1 As at 1.67 Å and 1 Al at 1.88 to 1.92 Å (As–O–Al 125 to 126°)", "O10": "1 H at 0.98 Å, 1 As at 1.76 Å and 1 Cs at 3.60 Å", "O12": "1 H at 1.02 Å, 1 As at 1.74 Å and 2 Cs at 3.50 and 3.74 Å"}, "lowest_mixture_of_other_formulas": [{"formula": "AlAsO4·2H2O", "space_group": "Pbca", "share_of_atoms": 0.545, "formation_energy_eV_per_atom": -1.635, "structure_is_from": "the Materials Project"}, {"formula": "CsHAs2O6", "space_group": "P2_1/c", "share_of_atoms": 0.455, "formation_energy_eV_per_atom": -1.467, "structure_is_by_analogy": true}], "energy_above_that_mixture_meV_per_atom": -6}, "measured": ["Measured at an unlisted temperature: a = 4.634 Å, b = 14.672 Å, c = 15.153 Å and β = 93.11° (Schwendtner and Kolitsch, Acta Crystallographica C, 2007; COD 2015868). The relaxed volume is 0.6% larger. In the measured cell, the relaxed fractional coordinates put every atom but H within 0.19 Å of its measured place, and every H within 0.30 Å. A measured place of H is often rough, above all where it was found with X-rays, which hardly see H and put it too near the atom that it is bonded to.", "Measured on CsAl(H2AsO4)2(HAsO4) (monoclinic): density 3.756 g/cm³ (calculated from X-ray cell).", "Measured: volume 11.69 Å³/atom (293 K, diffraction)."], "notes_on_the_results": {"notes": ["DFT reaches this structure both by itself and after a learned potential has taken the relaxation's first steps. No distortion of lower symmetry was looked for, except any that an order of spins or orbitals brings, so the crystal may be unstable against one.", "Through its 6 O, Al shares corners with 6 As. Through its 4 O, each As shares corners with 2 Al. That count leaves out Cs.", "The formation energy is relative to bcc Cs, fcc Al, H₂ molecules, black As (not its usual form) and O₂ molecules.", "The relaxed crystal is itself among the listed phases, one from the Materials Project, and the Materials Project or the COD lists a sample in its space group.", "No moments survive from a start with parallel spins.", "The band gap is direct, at Γ."]}, "run_times": {"relaxation_and_ground_state": ["The learned potential PET-MAD, first guess at the structure, which DFT may not use (44 atoms): 18 s on 4 vCPUs (Intel Xeon).", "r²SCAN single point, 3 runs (44 atoms): from 27 s (24 k-points, spin-polarised) to 33 s (80 k-points) on 16 vCPUs, summing to 91 s.", "r²SCAN relaxation, 2 runs (44 atoms): 22 s (12 k-points, 9 steps) and 30 s (24 k-points, 8 steps) on 16 vCPUs (AMD EPYC).", "r²SCAN single point with band energies, 2 runs (44 atoms, 24 k-points): 16 s (bands at 5 k-points) and 37 s (bands at 55 k-points) on 16 vCPUs (AMD EPYC).", "Together these used 53 vCPU-minutes."]}}